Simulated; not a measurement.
{"formula": "Nb4Cr2Si5", "space_group": "Ibam", "property": "Bader charges", "method": {"name": "r²SCAN, with Bader's analysis of the density", "program": "our DFT code", "known_error": "In our tests on over 100 crystals, our DFT code's and VASP's mean charges of an element differed by 0.01 e in the median, and by about 0.3 e at most, in perchlorates, where our DFT code's match a calculation with all the electrons."}, "notes": ["Sites are numbered by element in the order of the structure's list, and are given only where an element's atoms differ by 0.05 e or more.", "A Bader charge is not an oxidation state: in a salt it's usually smaller, and in an alloy it also counts how the atoms share the space.", "Our own script averages the atoms' charges, and gives any maximum of the density on a bond between two like atoms of a non-metal or metalloid to those atoms.", "Electrons between the atoms, as in an electride, count as an atom's unless the density has a maximum there.", "The remaining notes are on the crystal's structure and ground state.", "r²SCAN puts the magnetic metals Cr, Fe and Co too low in energy beside many of their compounds, so one that has been made can seem unstable, most of all where that element is among its competing phases.", "r²SCAN can give a metal moments that are too large, or that the real one lacks, and can choose the wrong order."], "structure": {"cell": {"a": 7.912, "b": 16.275, "c": 4.952}, "sites": [["Nb", "8j", 0.1152, 0.1423, 0], ["Nb", "8j", 0.2446, 0.4357, 0], ["Cr", "8g", 0, 0.3065, 0.25], ["Si", "4a", 0, 0, 0.25], ["Si", "8j", 0.0808, 0.5678, 0], ["Si", "8j", 0.2075, 0.7817, 0]], "relaxed_in": "r²SCAN", "starting_structure": "a calculated one from the Materials Project"}, "values": {"mean_charges_e": {"Nb": 0.87, "Cr": 0.5, "Si": -0.9}, "charges_of_unlike_sites_e": {"Nb1": 0.94, "Nb2": 0.8, "Si1": -1.03, "Si2": -0.75, "Si3": -0.98}, "mean_basin_volumes_Å3": {"Nb": 14.3, "Cr": 11.0, "Si": 16.1}}, "ground_state": {"method": "r²SCAN", "program": "our DFT code", "energy_above_hull_meV_per_atom": 21, "magnetic_order": "antiferromagnetic"}, "run_times": {"this_property": ["Our DFT code, r²SCAN single point with Bader charges (44 atoms, 160 k-points, spin-polarised): 2.3 min on 16 vCPUs (AMD EPYC)."]}}